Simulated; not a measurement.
{"formula": "Cs3RbTl2F9", "space_group": "P-3m1", "property": "Bader charges", "method": {"name": "r²SCAN, with Bader's analysis of the density", "program": "our DFT code", "known_error": "In our tests on over 100 crystals, our DFT code's and VASP's mean charges of an element differed by 0.01 e in the median, and by about 0.3 e at most, in perchlorates, where our DFT code's match a calculation with all the electrons."}, "notes": ["A Bader charge is not an oxidation state: in a salt it's usually smaller, and in an alloy it also counts how the atoms share the space.", "Our own script averages the atoms' charges, and gives any maximum of the density on a bond between two like atoms of a non-metal or metalloid to those atoms.", "Electrons between the atoms, as in an electride, count as an atom's unless the density has a maximum there.", "The values leave out spin–orbit coupling."], "caution": "The crystal's structure or ground state is in some doubt; see the notes after the results.", "structure": {"cell": {"a": 6.722, "c": 8.262}, "sites": [["Cs", "1a", 0, 0, 0], ["Cs", "2d", "1/3", "2/3", 0.347], ["Rb", "1b", 0, 0, 0.5], ["Tl", "2d", "1/3", "2/3", 0.8493], ["F", "3e", 0.5, 0, 0], ["F", "6i", 0.1808, 0.8192, 0.6918]], "relaxed_in": "r²SCAN", "starting_structure": "a calculated one from the Alexandria database"}, "values": {"mean_charges_e": {"Cs": 0.92, "Rb": 0.9, "Tl": 1.64, "F": -0.77}, "mean_basin_volumes_Å3": {"Cs": 37.3, "Rb": 23.2, "Tl": 17.1, "F": 17.1}}, "ground_state": {"method": "r²SCAN", "program": "our DFT code", "energy_above_hull_meV_per_atom": 66, "magnetic_order": "none"}, "notes_on_the_results": {"notes": ["The remaining notes are on the crystal's structure and ground state.", "The ground state's Fermi level lies about 0.9 eV above a gap of about 2.6 eV, with 1 electron between them for every 15 atoms.", "In our runs, under 1% of the halogen-rich crystals that began from a measured structure were metals without moments. So the real crystal may distort, split its valences or take moments, and have a gap, though HSE06 seldom opened one in such a metal's own structure."]}, "run_times": {"this_property": ["Our DFT code, r²SCAN single point with Bader charges (15 atoms, 288 k-points): 13 s on 16 vCPUs (Intel Xeon)."]}}